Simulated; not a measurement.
{"material": "amorphous SiO₂/largely crystalline HfO₂ with an oxide layer of 75% Ti and 25% Sr", "family": "dipole layers between amorphous silica and largely crystalline hafnia", "design": {"dopant": "Ti", "codopant": "Sr", "share": 25}, "added_cations_1e14_per_cm2": {"Sr": 1.81, "Ti": 5.44}, "method": "Learned potentials made this structure. NEP89 quenched the two films, and PET-MAD relaxed them, and then, with every mass set to 25 u, melted the middle of the stack at 5000 K, held it at 3200 K for 4.5 ps, cooled it to 1400 K in 9 ps and then to 100 K, and relaxed it. r²SCAN at 500 eV (PAW, Γ point, dipole correction) then relaxed it for up to 12 steps, towards 0.12 eV/Å. Atoms tagged 0 stayed where the potentials put them, and those tagged 2 moved as one body. The undoped stacks' and crystalline oxides' values were calculated beforehand in the DFT code, with the same PAW files. A threshold shift is the vacuum step of a blank, which is the same stack with a layer of HfO₂, less this stack's.", "check_against_measurements": "This method missed its check: for six elements, differences between mean shifts were 0.32 V off, where 0.25 was allowed and predicting no change gives 0.44. That supports a large change's direction, and not its size. The other quantities are unchecked. Measured with Sr alone, in other stacks: the most negative of five caps of unknown dose (Kirsch et al., Applied Physics Letters, 2008), whose shifts were 0.25 to 0.6 V in size (Sivasubramani et al., VLSI Symposium 2007). Measured with Ti alone, in other stacks: about +0.25 V for 1 nm of its oxide (Maeng et al., Applied Physics Letters 96, 082905, 2010).", "limits": "There is no silicon channel, gate metal or fixed charge, and the layer was put at the interface by hand. The potentials have no explicit long-range electrostatics. PET-MAD's energies favour large dipoles more than r²SCAN's do, so it probably exaggerates differences between layers. The slab's free faces can set its gap. The melt's height is fixed by an assumed volume for each oxide, which the added thickness mostly repeats.", "note": "This is one small glass. Its step scatters from glass to glass by 0.6 to 1.2 V, depending on the layer, so only the mean of many is a prediction. A state's shares are as the DFT code divides it among the atoms, and another division would give other shares.", "zero_of_the_shifts": "The blank only adds HfO₂ to HfO₂, which should shift nothing, yet its vacuum step lies 0.26 ± 0.05 V from that of the stack with no layer, for an unknown cause. So the zero of these shifts is unsure by about that much, and those from the blank were mostly more negative than the measured ones.", "threshold_shift_of_all_cells_V": {"mean": -0.443, "standard_error": 0.079, "cells": 128, "mean_from_the_stack_with_no_layer": -0.178}, "r2SCAN": {"vacuum_step_hafnia_less_silica_eV": -1.123, "slab_gap_eV": 3.094, "highest_filled_state_shares": {"Si": 0.02, "O": 0.94, "Hf": 0.03, "Sr": 0.0, "Ti": 0.01}, "lowest_empty_state_shares": {"Si": 0.0, "O": 0.2, "Hf": 0.03, "Sr": 0.0, "Ti": 0.77}, "threshold_shift_V": -1.019, "largest_force_left_eV_per_angstrom": 0.105, "dopants": {"Sr": {"effective_coordination_number": 6.31, "oxygen_bond_angstrom": 2.632, "share_of_its_oxygens_on_Si": 0.43, "share_of_its_oxygens_on_Hf": 0.5}, "Ti": {"effective_coordination_number": 4.27, "oxygen_bond_angstrom": 1.874, "share_of_its_oxygens_on_Si": 0.35, "share_of_its_oxygens_on_Hf": 0.61}}, "Si_O_Si_bridges": 40, "oxygens_on_one_Si": 16, "O_O_bonds": 0}, "structure_from_the_learned_potentials": {"cell_angstrom": [10.5, 10.5, 29.0], "elements": "Si Si O O O Si O Si Si O O Si O O Si O O O O O O Si O O Si Si Si Si O O O Si O O O O Si O Si O O O O O Si O O O Si O O Si O Si O O Si O O O Si O Si O O O O O Si O Si O Hf O Hf O O O O O O O O O Hf Hf Hf Hf O O O O O O O Hf Hf Hf O O O O O Hf Hf O O O O Hf O Hf O O O Hf O Hf Hf O Hf O O Hf O O O O Hf Hf Hf O Hf O O O O O Hf O Hf O O O Sr O O O Ti O O Ti Ti O Ti O Sr O Ti O O O Ti O O O", "tags": "1101001110111000010010110100001001100010000000110111110001011111001110111111111111212121212221121122212222212222121221221212122121211121211112221111111111111111111111", "positions_angstrom": [[6.396, 1.914, 12.214], [5.708, 7.548, 9.58], [6.332, 1.3, 5.262], [2.554, 4.898, 13.077], [5.314, 8.679, 8.469], [4.929, 1.329, 6.115], [7.55, 9.724, 17.304], [8.018, 3.556, 10.58], [10.447, 10.262, 11.63], [9.841, 3.925, 6.989], [6.592, 2.887, 10.929], [8.866, 2.136, 14.217], [1.171, 3.484, 11.539], [1.359, 10.039, 5.508], [8.41, 9.022, 7.456], [3.289, 8.158, 5.689], [5.456, 6.79, 6.485], [9.246, 2.553, 10.836], [3.045, 9.826, 7.701], [9.927, 9.384, 7.027], [4.546, 6.527, 10.075], [8.284, 3.799, 7.45], [0.796, 1.01, 11.063], [8.928, 0.645, 14.86], [10.483, 0.13, 6.154], [9.791, 9.815, 14.628], [7.74, 1.018, 6.036], [6.879, 6.454, 7.18], [4.402, 2.863, 6.196], [0.426, 1.409, 7.024], [0.115, 8.988, 10.587], [3.821, 6.833, 6.468], [3.861, 0.31, 5.425], [5.253, 3.457, 15.378], [0.494, 6.053, 11.9], [8.003, 7.577, 6.851], [0.567, 2.962, 7.415], [3.082, 6.84, 7.946], [0.327, 2.49, 10.571], [7.867, 2.301, 7.023], [8.279, 9.181, 9.048], [9.19, 0.723, 5.282], [6.716, 6.516, 8.799], [3.444, 5.372, 5.841], [4.472, 10.071, 8.475], [1.948, 3.514, 6.841], [6.232, 8.053, 14.252], [4.276, 10.333, 10.077], [2.856, 9.693, 6.071], [8.186, 4.828, 11.562], [7.65, 2.117, 13.174], [3.449, 5.789, 9.146], [8.507, 7.592, 11.261], [10.434, 2.229, 17.295], [8.104, 3.951, 9.042], [0.556, 2.949, 9.033], [3.469, 4.04, 6.791], [0.109, 9.791, 13.179], [7.447, 10.14, 6.818], [8.832, 8.58, 14.965], [4.66, 2.12, 14.624], [5.191, 0.656, 15.217], [1.735, 5.01, 11.687], [2.337, 5.379, 10.227], [3.98, 4.497, 8.296], [5.157, 0.792, 7.649], [3.061, 2.191, 14.623], [6.253, 0.417, 11.686], [5.152, 9.797, 11.37], [7.414, 4.981, 6.755], [8.949, 8.932, 10.493], [8.816, 10.317, 11.378], [7.479, 5.826, 19.545], [4.16, 3.638, 18.173], [7.67, 2.171, 19.132], [4.261, 7.516, 18.498], [4.669, 5.782, 16.561], [5.556, 5.618, 19.949], [7.446, 7.398, 18.375], [8.604, 3.307, 15.278], [0.628, 4.719, 15.149], [9.242, 3.146, 20.125], [2.272, 9.709, 23.73], [0.164, 3.789, 17.687], [2.27, 3.025, 22.204], [1.372, 3.174, 14.274], [5.769, 8.274, 22.21], [0.406, 7.146, 18.542], [4.02, 6.87, 21.724], [5.743, 2.744, 20.127], [9.271, 9.705, 23.734], [7.52, 9.392, 21.917], [2.269, 1.648, 23.677], [9.502, 8.482, 20.061], [6.565, 0.476, 19.112], [4.022, 0.359, 23.302], [0.346, 10.38, 19.916], [9.157, 5.149, 15.783], [2.27, 6.899, 23.679], [0.52, 9.392, 21.914], [0.523, 6.871, 21.723], [5.734, 8.792, 20.139], [0.52, 4.142, 21.911], [5.77, 3.025, 22.204], [7.521, 0.358, 23.303], [2.268, 4.457, 23.731], [7.519, 6.872, 21.724], [1.761, 5.679, 19.287], [4.019, 1.621, 21.72], [7.521, 5.608, 23.303], [0.523, 1.62, 21.718], [9.27, 3.024, 22.204], [8.903, 1.903, 17.556], [5.772, 4.453, 23.733], [7.206, 4.314, 18.253], [4.02, 5.609, 23.305], [7.522, 1.62, 21.72], [7.646, 9.303, 19.344], [0.521, 5.608, 23.302], [9.271, 6.895, 23.677], [7.298, 7.973, 16.146], [4.021, 4.143, 21.916], [2.426, 8.067, 20.104], [9.27, 8.274, 22.208], [2.498, 0.246, 19.991], [4.024, 9.395, 21.913], [9.27, 1.644, 23.673], [9.635, 5.76, 19.515], [2.272, 8.275, 22.207], [3.922, 2.112, 19.562], [0.521, 0.359, 23.3], [0.813, 1.225, 18.31], [3.685, 6.193, 19.802], [2.906, 9.425, 17.251], [5.77, 9.703, 23.738], [5.357, 8.864, 16.45], [9.271, 4.455, 23.731], [2.221, 3.124, 20.113], [3.852, 9.386, 19.346], [8.981, 0.46, 19.761], [0.439, 4.168, 19.614], [5.772, 1.643, 23.671], [7.521, 4.143, 21.914], [5.768, 6.894, 23.679], [5.214, 5.648, 14.147], [0.773, 1.849, 15.95], [4.341, 0.63, 18.227], [0.631, 9.567, 15.553], [3.698, 7.389, 16.708], [9.193, 6.082, 13.956], [10.27, 2.373, 13.453], [5.974, 0.422, 17.211], [1.421, 10.326, 16.994], [5.974, 8.44, 10.912], [9.196, 6.174, 12.187], [9.876, 6.675, 16.934], [1.118, 7.074, 14.646], [7.302, 5.98, 15.848], [4.852, 9.106, 14.522], [0.514, 9.228, 18.228], [5.089, 2.356, 13.054], [1.998, 6.984, 17.02], [5.535, 4.094, 17.166], [4.341, 9.551, 12.743], [6.325, 2.161, 17.286], [3.578, 7.766, 14.798]]}, "structure_after_r2SCAN": {"cell_angstrom": [10.5, 10.5, 29.0], "elements": "Si Si O O O Si O Si Si O O Si O O Si O O O O O O Si O O Si Si Si Si O O O Si O O O O Si O Si O O O O O Si O O O Si O O Si O Si O O Si O O O Si O Si O O O O O Si O Si O Hf O Hf O O O O O O O O O Hf Hf Hf Hf O O O O O O O Hf Hf Hf O O O O O Hf Hf O O O O Hf O Hf O O O Hf O Hf Hf O Hf O O Hf O O O O Hf Hf Hf O Hf O O O O O Hf O Hf O O O Sr O O O Ti O O Ti Ti O Ti O Sr O Ti O O O Ti O O O", "tags": "1101001110111000010010110100001001100010000000110111110001011111001110111111111111212121212221121122212222212222121221221212122121211121211112221111111111111111111111", "positions_angstrom": [[6.33, 1.937, 12.14], [5.703, 7.548, 9.581], [6.332, 1.3, 5.262], [2.611, 5.078, 12.984], [5.314, 8.679, 8.469], [4.929, 1.329, 6.115], [7.481, 9.893, 17.135], [7.995, 3.564, 10.577], [10.46, 10.307, 11.572], [9.841, 3.925, 6.989], [6.583, 2.822, 10.808], [8.789, 2.286, 14.128], [1.245, 3.513, 11.549], [1.359, 10.039, 5.508], [8.41, 9.022, 7.456], [3.289, 8.158, 5.689], [5.456, 6.79, 6.485], [9.276, 2.637, 10.862], [3.045, 9.826, 7.701], [9.927, 9.384, 7.027], [4.551, 6.51, 10.071], [8.284, 3.799, 7.45], [0.816, 1.05, 11.025], [8.863, 0.783, 14.744], [10.483, 0.13, 6.154], [9.735, 9.959, 14.546], [7.74, 1.018, 6.036], [6.879, 6.454, 7.18], [4.402, 2.863, 6.196], [0.426, 1.409, 7.024], [0.125, 9.008, 10.563], [3.821, 6.833, 6.468], [3.861, 0.31, 5.425], [5.153, 3.621, 15.161], [0.42, 6.027, 11.84], [8.003, 7.577, 6.851], [0.567, 2.962, 7.415], [3.082, 6.84, 7.946], [0.35, 2.542, 10.583], [7.867, 2.301, 7.023], [8.279, 9.181, 9.048], [9.19, 0.723, 5.282], [6.716, 6.516, 8.799], [3.444, 5.372, 5.841], [4.472, 10.071, 8.475], [1.948, 3.514, 6.841], [6.164, 8.186, 14.178], [4.286, 10.374, 10.058], [2.856, 9.693, 6.071], [8.06, 4.847, 11.558], [7.534, 2.265, 13.132], [3.449, 5.793, 9.134], [8.485, 7.634, 11.254], [10.243, 2.442, 17.134], [8.104, 3.951, 9.042], [0.556, 2.949, 9.033], [3.469, 4.04, 6.791], [0.101, 9.87, 13.127], [7.447, 10.14, 6.818], [8.8, 8.709, 14.865], [4.562, 2.257, 14.46], [5.118, 0.815, 15.079], [1.73, 5.08, 11.64], [2.287, 5.428, 10.163], [3.98, 4.497, 8.296], [5.157, 0.792, 7.649], [2.964, 2.299, 14.507], [6.268, 0.398, 11.72], [5.136, 9.82, 11.353], [7.414, 4.981, 6.755], [8.959, 8.955, 10.487], [8.833, 10.37, 11.317], [7.361, 6.007, 19.42], [4.056, 3.828, 17.948], [7.523, 2.395, 18.999], [4.14, 7.681, 18.374], [4.573, 5.953, 16.372], [5.433, 5.793, 19.817], [7.315, 7.574, 18.255], [8.571, 3.454, 15.198], [0.59, 4.895, 15.024], [9.101, 3.394, 19.944], [2.134, 9.978, 23.536], [-0.133, 4.045, 17.468], [2.132, 3.294, 22.01], [1.282, 3.315, 14.184], [5.631, 8.543, 22.016], [0.306, 7.417, 18.471], [3.882, 7.14, 21.53], [5.599, 2.949, 19.939], [9.134, 9.974, 23.541], [7.382, 9.662, 21.723], [2.131, 1.918, 23.483], [9.398, 8.699, 19.869], [6.486, 0.676, 18.911], [3.884, 0.629, 23.108], [0.22, 10.665, 19.762], [9.131, 5.275, 15.796], [2.132, 7.168, 23.486], [0.382, 9.661, 21.72], [0.385, 7.14, 21.529], [5.605, 9.038, 19.947], [0.382, 4.411, 21.718], [5.632, 3.295, 22.01], [7.383, 0.627, 23.109], [2.13, 4.726, 23.537], [7.381, 7.142, 21.53], [1.626, 5.892, 19.132], [3.881, 1.89, 21.526], [7.383, 5.878, 23.109], [0.385, 1.89, 21.525], [9.133, 3.294, 22.01], [8.743, 2.035, 17.421], [5.634, 4.723, 23.539], [7.108, 4.494, 18.12], [3.882, 5.878, 23.111], [7.384, 1.89, 21.526], [7.534, 9.507, 19.172], [0.383, 5.877, 23.108], [9.133, 7.165, 23.483], [7.239, 8.09, 16.033], [3.883, 4.412, 21.722], [2.249, 8.321, 19.906], [9.133, 8.544, 22.014], [2.4, 0.507, 19.769], [3.886, 9.664, 21.719], [9.132, 1.914, 23.479], [9.523, 5.985, 19.381], [2.134, 8.544, 22.013], [3.782, 2.331, 19.358], [0.383, 0.629, 23.106], [0.669, 1.543, 18.198], [3.567, 6.363, 19.657], [2.809, 9.632, 17.117], [5.632, 9.972, 23.544], [5.27, 9.027, 16.359], [9.133, 4.724, 23.537], [2.104, 3.391, 19.924], [3.72, 9.596, 19.13], [8.851, 0.682, 19.66], [0.304, 4.392, 19.413], [5.634, 1.912, 23.478], [7.383, 4.412, 21.72], [5.63, 7.163, 23.485], [4.986, 5.823, 13.939], [0.661, 2.069, 15.838], [4.269, 0.843, 18.057], [0.571, 9.792, 15.484], [3.605, 7.546, 16.576], [9.134, 6.197, 13.911], [10.187, 2.519, 13.356], [5.909, 0.613, 17.042], [1.35, 10.589, 16.896], [5.937, 8.443, 10.915], [9.126, 6.179, 12.164], [9.8, 6.914, 16.842], [0.998, 7.275, 14.569], [7.271, 6.098, 15.798], [4.788, 9.258, 14.451], [0.414, 9.512, 18.094], [4.969, 2.396, 12.877], [1.905, 7.195, 16.904], [5.46, 4.269, 16.963], [4.246, 9.617, 12.669], [6.215, 2.37, 17.101], [3.479, 7.951, 14.691]]}, "run_times": ["melt and quench of 2 cells with the learned potential PET-MAD, 64 runs (166 atoms): 2,059 to 6,243 s each on 4 vCPUs (AMD EPYC, Intel Xeon).", "r²SCAN relaxation, 128 runs (166 atoms): 95 to 902 s each on 16 vCPUs (AMD EPYC, Intel Xeon).", "HSE06 single point, 4 runs (166 atoms): 474 to 616 s each on 16 vCPUs (AMD EPYC)."]}